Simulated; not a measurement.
{"material": "amorphous Ta₀.₉Er₀.₁O₂.₄ on GaN", "family": "amorphous insulators on GaN and silicon carbide", "design": {"channel": "GaN", "host": "Ta", "guest": "Er", "share": 0.1, "nitrogen": 0}, "what": "one periodic stack of amorphous Ta₀.₉Er₀.₁O₂.₄ and GaN(0001), with two interfaces", "formula": "Er3Ga120Ta27H18N120O81", "method": "Quenched from the melt with the learned potential PET-MAD, and partly relaxed in r²SCAN (our DFT code) with the channel's inner planes held. The barriers use this stack's line-up, HSE06 edges for the channel, and dielectric-dependent PBE0 edges for the vibrating glass. The channel is two mirrored halves, whose backs are capped with hydrogen and face each other across a gap.", "check_against_measurements": {"summary": "Barriers for holes were compared with 18 photoemission values from three groups, mostly of simple oxides on GaN. A change of insulator within one group's values was 0.63 eV off, against 1.03 eV for predicting no change, but among the metal oxides alone it was hardly better than predicting no change. Barriers for electrons failed the same check (1.6 eV off, no better than no change), and oxynitrides, the interface's own dipole and the other properties are unchecked.", "properties": {"barrier for holes": {"bar": "missed, with an error in a change of 0.63 eV, where 0.5 was allowed and predicting no change gives 1.03", "least_change_taken_as_resolved": "0.65 eV"}}, "failed": {"barrier for electrons": "an error in a change of 1.63 eV, against a bar of 0.50 and 1.60 for predicting no change"}}, "known_limit": "Against 12 measured cases on GaN and SiC, ten of this method's conduction edges were within about 0.8 eV, as often high as low. MgO's was about 3 eV too low, and that of an oxide of Al and Ti 1.5 eV too high. So a change in the barrier for electrons between insulators was no better than predicting none. Where our DFT code holds a lanthanide's 4f shell in the core, it uses pslibrary's PAW files with an added f projector. That projector was set by agreement with VASP, so a repeat in VASP isn't wholly independent.", "caveats": ["The learned potential treated Er as Y. DFT has Er with its 4f shell in the core, so the edges leave out any 4f levels.", "By our own rule, a cell is partly crystallised if its cations' strongest Bragg peak is over half a perfect crystal's. Glassy ones have 0.15 to 0.4 of it, and some lie between.", "The hybrid's gaps of these glasses can miss those of real films by about 2 eV either way. Silica's is 9.9 eV against a measured 8.9 (Afanas'ev and Stesmans, 2000), and MgO's barriers on GaN are 2.3 eV for holes and 0.1 for electrons, against a measured 1.2 and 2.8 (Supardan and colleagues, 2019)."], "against_photoemission": "This very pair wasn't compared. In the check's Ta₂O₅ on GaN, the insulator's conduction edge over the channel's valence edge is 0.78 eV above one group's measured value, and the barrier for holes is 0.44 eV above one group's measured value. This design may miss by another amount.", "quench_ps": 13.8, "partly_crystallised": false, "strongest_bragg_peak_of_the_cations": 0.327, "barriers_ev": {"electrons": 1.082, "holes": 1.388}, "r2scan_gap_at_one_k_point_ev": 2.369, "largest_force_left_ev_angstrom": 0.114, "structure_from_learned_potential": {"lattice_angstrom": [[9.567, 5.524, 0.0], [-9.567, 5.524, 0.0], [0.0, 0.0, 46.638]], "sites_fractional": [["Ga", 0.0009, 0.4982, 0.6045], ["Ga", 0.16, 0.8265, 0.6009], ["Ga", 0.9959, 0.995, 0.6019], ["Ga", 0.1664, 0.3286, 0.6001], ["Ga", 0.3347, 0.6663, 0.6012], ["Ga", 0.3271, 0.1591, 0.6025], ["Ga", 0.4999, 0.4998, 0.5943], ["Ga", 0.6667, 0.8354, 0.6019], ["Ga", 0.4953, 0.9957, 0.6025], ["Ga", 0.6674, 0.3317, 0.6032], ["Ga", 0.8235, 0.6584, 0.6029], ["Ga", 0.8322, 0.1648, 0.6016], ["N", 0.1673, 0.6635, 0.5881], ["N", 0.3295, 0.9954, 0.5874], ["N", 0.1635, 0.1603, 0.5878], ["N", 0.3317, 0.4984, 0.5863], ["N", 0.4996, 0.8331, 0.5881], ["N", 0.4965, 0.3289, 0.5889], ["N", 0.6638, 0.6687, 0.5867], ["N", 0.833, 0.9996, 0.587], ["N", 0.663, 0.1637, 0.5891], ["N", 0.8331, 0.4967, 0.5886], ["N", 0.9914, 0.8256, 0.5887], ["N", 0.0002, 0.3315, 0.5886], ["Ga", 0.1663, 0.6659, 0.5463], ["Ga", 0.333, 0.999, 0.5461], ["Ga", 0.1661, 0.1652, 0.546], ["Ga", 0.3319, 0.5002, 0.5447], ["Ga", 0.5003, 0.8337, 0.5463], ["Ga", 0.4996, 0.3306, 0.5458], ["Ga", 0.6685, 0.6691, 0.545], ["Ga", 0.8337, 0.0004, 0.5459], ["Ga", 0.6661, 0.1659, 0.5467], ["Ga", 0.8339, 0.4997, 0.5468], ["Ga", 0.9987, 0.8323, 0.5465], ["Ga", 0.9996, 0.3335, 0.5465], ["N", 0.0, 0.5, 0.5322], ["N", 0.1667, 0.8333, 0.5322], ["N", 0.0, 0.0, 0.5322], ["N", 0.1667, 0.3333, 0.5322], ["N", 0.3333, 0.6667, 0.5322], ["N", 0.3333, 0.1667, 0.5322], ["N", 0.5, 0.5, 0.5322], ["N", 0.6667, 0.8333, 0.5322], ["N", 0.5, 0.0, 0.5322], ["N", 0.6667, 0.3333, 0.5322], ["N", 0.8333, 0.6667, 0.5322], ["N", 0.8333, 0.1667, 0.5322], ["Ga", 0.0, 0.5, 0.4902], ["Ga", 0.1667, 0.8333, 0.4902], ["Ga", 0.0, 0.0, 0.4902], ["Ga", 0.1667, 0.3333, 0.4902], ["Ga", 0.3333, 0.6667, 0.4902], ["Ga", 0.3333, 0.1667, 0.4902], ["Ga", 0.5, 0.5, 0.4902], ["Ga", 0.6667, 0.8333, 0.4902], ["Ga", 0.5, 0.0, 0.4902], ["Ga", 0.6667, 0.3333, 0.4902], ["Ga", 0.8333, 0.6667, 0.4902], ["Ga", 0.8333, 0.1667, 0.4902], ["N", 0.1667, 0.6667, 0.4765], ["N", 0.3333, 1.0, 0.4765], ["N", 0.1667, 0.1667, 0.4765], ["N", 0.3333, 0.5, 0.4765], ["N", 0.5, 0.8333, 0.4765], ["N", 0.5, 0.3333, 0.4765], ["N", 0.6667, 0.6667, 0.4765], ["N", 0.8333, 1.0, 0.4765], ["N", 0.6667, 0.1667, 0.4765], ["N", 0.8333, 0.5, 0.4765], ["N", 0.0, 0.8333, 0.4765], ["N", 1.0, 0.3333, 0.4765], ["Ga", 0.1667, 0.6667, 0.4345], ["Ga", 0.3333, 1.0, 0.4345], ["Ga", 0.1667, 0.1667, 0.4345], ["Ga", 0.3333, 0.5, 0.4345], ["Ga", 0.5, 0.8333, 0.4345], ["Ga", 0.5, 0.3333, 0.4345], ["Ga", 0.6667, 0.6667, 0.4345], ["Ga", 0.8333, 1.0, 0.4345], ["Ga", 0.6667, 0.1667, 0.4345], ["Ga", 0.8333, 0.5, 0.4345], ["Ga", 0.0, 0.8333, 0.4345], ["Ga", 1.0, 0.3333, 0.4345], ["N", 0.0, 0.5, 0.4208], ["N", 0.1667, 0.8333, 0.4208], ["N", 0.0, 0.0, 0.4208], ["N", 0.1667, 0.3333, 0.4208], ["N", 0.3333, 0.6667, 0.4208], ["N", 0.3333, 0.1667, 0.4208], ["N", 0.5, 0.5, 0.4208], ["N", 0.6667, 0.8333, 0.4208], ["N", 0.5, 0.0, 0.4208], ["N", 0.6667, 0.3333, 0.4208], ["N", 0.8333, 0.6667, 0.4208], ["N", 0.8333, 0.1667, 0.4208], ["Ga", 0.0, 0.5, 0.3789], ["Ga", 0.1667, 0.8333, 0.3789], ["Ga", 0.0, 0.0, 0.3789], ["Ga", 0.1667, 0.3333, 0.3789], ["Ga", 0.3333, 0.6667, 0.3789], ["Ga", 0.3333, 0.1667, 0.3789], ["Ga", 0.5, 0.5, 0.3789], ["Ga", 0.6667, 0.8333, 0.3789], ["Ga", 0.5, 0.0, 0.3789], ["Ga", 0.6667, 0.3333, 0.3789], ["Ga", 0.8333, 0.6667, 0.3789], ["Ga", 0.8333, 0.1667, 0.3789], ["N", 0.1667, 0.6667, 0.3651], ["N", 0.3333, 1.0, 0.3651], ["N", 0.1667, 0.1667, 0.3651], ["N", 0.3333, 0.5, 0.3651], ["N", 0.5, 0.8333, 0.3651], ["N", 0.5, 0.3333, 0.3651], ["N", 0.6667, 0.6667, 0.3651], ["N", 0.8333, 1.0, 0.3651], ["N", 0.6667, 0.1667, 0.3651], ["N", 0.8333, 0.5, 0.3651], ["N", 0.0, 0.8333, 0.3651], ["N", 1.0, 0.3333, 0.3651], ["H", 0.3333, 1.0, 0.3433], ["H", 0.1667, 0.1667, 0.3433], ["H", 0.3333, 0.5, 0.3433], ["H", 0.5, 0.8333, 0.3433], ["H", 0.6667, 0.6667, 0.3433], ["H", 0.6667, 0.1667, 0.3433], ["H", 0.8333, 0.5, 0.3433], ["H", 0.0, 0.8333, 0.3433], ["H", 1.0, 0.3333, 0.3433], ["Ga", 0.0001, 0.5035, 0.0011], ["Ga", 0.1697, 0.8336, 0.0001], ["Ga", 0.0015, 0.0048, 0.9997], ["Ga", 0.1685, 0.3334, 0.0002], ["Ga", 0.3328, 0.666, 0.9995], ["Ga", 0.3332, 0.1657, 0.0005], ["Ga", 0.5009, 0.5041, 0.0006], ["Ga", 0.6689, 0.8371, 0.0008], ["Ga", 0.4988, 0.0001, 0.999], ["Ga", 0.6691, 0.3373, 0.9999], ["Ga", 0.833, 0.6691, 0.0017], ["Ga", 0.831, 0.166, 0.0006], ["N", 0.1676, 0.6666, 0.0148], ["N", 0.3333, 0.0005, 0.0141], ["N", 0.1671, 0.1667, 0.0146], ["N", 0.3333, 0.5005, 0.0138], ["N", 0.5001, 0.8328, 0.0131], ["N", 0.5007, 0.3356, 0.0128], ["N", 0.6675, 0.6702, 0.0148], ["N", 0.835, 0.0018, 0.0144], ["N", 0.6666, 0.1698, 0.0139], ["N", 0.8335, 0.5027, 0.0146], ["N", 0.002, 0.8371, 0.0127], ["N", 0.0, 0.3345, 0.0127], ["Ga", 0.1671, 0.6668, 0.0558], ["Ga", 0.3336, 1.0, 0.0555], ["Ga", 0.1667, 0.1665, 0.0558], ["Ga", 0.3333, 0.5003, 0.0555], ["Ga", 0.4998, 0.8333, 0.0552], ["Ga", 0.5003, 0.3336, 0.0552], ["Ga", 0.6667, 0.6673, 0.0561], ["Ga", 0.8338, 0.0002, 0.0559], ["Ga", 0.6664, 0.1669, 0.0554], ["Ga", 0.8332, 0.5, 0.056], ["Ga", 0.0009, 0.8344, 0.0552], ["Ga", 0.0001, 0.3334, 0.0552], ["N", 0.0, 0.5, 0.0694], ["N", 0.1667, 0.8333, 0.0694], ["N", 0.0, 0.0, 0.0694], ["N", 0.1667, 0.3333, 0.0694], ["N", 0.3333, 0.6667, 0.0694], ["N", 0.3333, 0.1667, 0.0694], ["N", 0.5, 0.5, 0.0694], ["N", 0.6667, 0.8333, 0.0694], ["N", 0.5, 0.0, 0.0694], ["N", 0.6667, 0.3333, 0.0694], ["N", 0.8333, 0.6667, 0.0694], ["N", 0.8333, 0.1667, 0.0694], ["Ga", 0.0, 0.5, 0.1114], ["Ga", 0.1667, 0.8333, 0.1114], ["Ga", 0.0, 0.0, 0.1114], ["Ga", 0.1667, 0.3333, 0.1114], ["Ga", 0.3333, 0.6667, 0.1114], ["Ga", 0.3333, 0.1667, 0.1114], ["Ga", 0.5, 0.5, 0.1114], ["Ga", 0.6667, 0.8333, 0.1114], ["Ga", 0.5, 0.0, 0.1114], ["Ga", 0.6667, 0.3333, 0.1114], ["Ga", 0.8333, 0.6667, 0.1114], ["Ga", 0.8333, 0.1667, 0.1114], ["N", 0.1667, 0.6667, 0.1251], ["N", 0.3333, 1.0, 0.1251], ["N", 0.1667, 0.1667, 0.1251], ["N", 0.3333, 0.5, 0.1251], ["N", 0.5, 0.8333, 0.1251], ["N", 0.5, 0.3333, 0.1251], ["N", 0.6667, 0.6667, 0.1251], ["N", 0.8333, 1.0, 0.1251], ["N", 0.6667, 0.1667, 0.1251], ["N", 0.8333, 0.5, 0.1251], ["N", 0.0, 0.8333, 0.1251], ["N", 1.0, 0.3333, 0.1251], ["Ga", 0.1667, 0.6667, 0.1671], ["Ga", 0.3333, 1.0, 0.1671], ["Ga", 0.1667, 0.1667, 0.1671], ["Ga", 0.3333, 0.5, 0.1671], ["Ga", 0.5, 0.8333, 0.1671], ["Ga", 0.5, 0.3333, 0.1671], ["Ga", 0.6667, 0.6667, 0.1671], ["Ga", 0.8333, 1.0, 0.1671], ["Ga", 0.6667, 0.1667, 0.1671], ["Ga", 0.8333, 0.5, 0.1671], ["Ga", 0.0, 0.8333, 0.1671], ["Ga", 1.0, 0.3333, 0.1671], ["N", 0.0, 0.5, 0.1808], ["N", 0.1667, 0.8333, 0.1808], ["N", 0.0, 0.0, 0.1808], ["N", 0.1667, 0.3333, 0.1808], ["N", 0.3333, 0.6667, 0.1808], ["N", 0.3333, 0.1667, 0.1808], ["N", 0.5, 0.5, 0.1808], ["N", 0.6667, 0.8333, 0.1808], ["N", 0.5, 0.0, 0.1808], ["N", 0.6667, 0.3333, 0.1808], ["N", 0.8333, 0.6667, 0.1808], ["N", 0.8333, 0.1667, 0.1808], ["Ga", 0.0, 0.5, 0.2228], ["Ga", 0.1667, 0.8333, 0.2228], ["Ga", 0.0, 0.0, 0.2228], ["Ga", 0.1667, 0.3333, 0.2228], ["Ga", 0.3333, 0.6667, 0.2228], ["Ga", 0.3333, 0.1667, 0.2228], ["Ga", 0.5, 0.5, 0.2228], ["Ga", 0.6667, 0.8333, 0.2228], ["Ga", 0.5, 0.0, 0.2228], ["Ga", 0.6667, 0.3333, 0.2228], ["Ga", 0.8333, 0.6667, 0.2228], ["Ga", 0.8333, 0.1667, 0.2228], ["N", 0.1667, 0.6667, 0.2365], ["N", 0.3333, 1.0, 0.2365], ["N", 0.1667, 0.1667, 0.2365], ["N", 0.3333, 0.5, 0.2365], ["N", 0.5, 0.8333, 0.2365], ["N", 0.5, 0.3333, 0.2365], ["N", 0.6667, 0.6667, 0.2365], ["N", 0.8333, 1.0, 0.2365], ["N", 0.6667, 0.1667, 0.2365], ["N", 0.8333, 0.5, 0.2365], ["N", 0.0, 0.8333, 0.2365], ["N", 1.0, 0.3333, 0.2365], ["H", 0.3333, 1.0, 0.2583], ["H", 0.1667, 0.1667, 0.2583], ["H", 0.3333, 0.5, 0.2583], ["H", 0.5, 0.8333, 0.2583], ["H", 0.6667, 0.6667, 0.2583], ["H", 0.6667, 0.1667, 0.2583], ["H", 0.8333, 0.5, 0.2583], ["H", 0.0, 0.8333, 0.2583], ["H", 1.0, 0.3333, 0.2583], ["O", 0.916, 0.8882, 0.7901], ["O", 0.1286, 0.7933, 0.7995], ["Ta", 0.3973, 0.5016, 0.7533], ["Ta", 0.5306, 0.1608, 0.7204], ["O", 0.7947, 0.0595, 0.8014], ["Ta", 0.6527, 0.4011, 0.836], ["O", 0.0217, 0.1804, 0.9155], ["O", 0.2628, 0.5596, 0.7668], ["O", 0.8467, 0.4507, 0.8352], ["O", 0.5546, 0.6425, 0.7817], ["O", 0.5748, 0.3156, 0.6989], ["Ta", 0.0686, 0.3017, 0.7148], ["O", 0.9916, 0.5295, 0.9616], ["O", 0.0194, 0.5038, 0.6423], ["O", 0.1502, 0.822, 0.6406], ["O", 0.6956, 0.3612, 0.9601], ["O", 0.7437, 0.6061, 0.6384], ["O", 0.6917, 0.8622, 0.6404], ["O", 0.2537, 0.7899, 0.9057], ["Ta", 0.9587, 0.3113, 0.9022], ["O", 0.1046, 0.4756, 0.916], ["O", 0.8111, 0.6568, 0.9619], ["O", 0.6076, 0.37, 0.7975], ["O", 0.2322, 0.3425, 0.6375], ["O", 0.8238, 0.3694, 0.9121], ["Ta", 0.0127, 0.8055, 0.7727], ["O", 0.2675, 0.3593, 0.8555], ["Ta", 0.9464, 0.0386, 0.8158], ["Ta", 0.2365, 0.7009, 0.7809], ["Ta", 0.1239, 0.8572, 0.8935], ["O", 0.5328, 0.6371, 0.9065], ["O", 0.0028, 0.672, 0.9183], ["O", 0.3522, 0.6129, 0.8684], ["Ta", 0.662, 0.5577, 0.7822], ["O", 0.8306, 0.5473, 0.6884], ["O", 0.2537, 0.3558, 0.7317], ["O", 0.3262, 0.3376, 0.9109], ["Ta", 0.305, 0.9648, 0.6598], ["Ta", 0.2643, 0.2657, 0.8214], ["O", 0.3693, 0.8355, 0.7527], ["O", 0.409, 0.2311, 0.8379], ["O", 0.8107, 0.1367, 0.9614], ["Ta", 0.1767, 0.6708, 0.9383], ["O", 0.4553, 0.9675, 0.6419], ["Ta", 0.26, 0.897, 0.7297], ["Ta", 0.1973, 0.1886, 0.9371], ["O", 0.8921, 0.9645, 0.8505], ["O", 0.5609, 0.474, 0.8651], ["Ta", 0.6628, 0.6768, 0.9375], ["O", 0.3397, 0.3803, 0.7905], ["Ta", 0.6689, 0.4677, 0.6675], ["O", 0.4723, 0.1543, 0.9008], ["O", 0.3952, 0.086, 0.7487], ["O", 0.3687, 0.6443, 0.6398], ["Ta", 0.8484, 0.0223, 0.9348], ["Ta", 0.8403, 0.0094, 0.6607], ["Ta", 0.443, 0.0992, 0.8642], ["O", 0.8315, 0.1497, 0.6411], ["Ta", 0.3324, 0.4906, 0.6613], ["O", 0.5199, 0.9844, 0.7073], ["Ta", 0.5804, 0.8619, 0.7217], ["O", 0.8392, 0.6422, 0.7641], ["O", 0.1384, 0.0086, 0.9141], ["O", 0.314, 0.161, 0.9612], ["O", 0.7289, 0.5753, 0.9124], ["O", 0.3113, 0.1158, 0.6411], ["O", 0.7766, 0.1106, 0.9086], ["O", 0.9785, 0.9935, 0.6415], ["O", 0.3055, 0.6492, 0.9604], ["O", 0.1806, 0.3127, 0.9616], ["O", 0.9834, 0.154, 0.6897], ["Er", 0.0368, 0.5708, 0.6839], ["O", 0.5279, 0.5512, 0.9621], ["O", 0.0021, 0.0345, 0.9593], ["O", 0.7043, 0.8483, 0.9606], ["O", 0.1211, 0.5516, 0.8124], ["O", 0.1125, 0.7094, 0.7494], ["O", 0.1144, 0.9334, 0.7431], ["O", 0.1996, 0.4688, 0.6888], ["O", 0.143, 0.0793, 0.8129], ["O", 0.613, 0.7857, 0.8442], ["O", 0.215, 0.7977, 0.6941], ["O", 0.7228, 0.9055, 0.6962], ["O", 0.0566, 0.2509, 0.8179], ["O", 0.1761, 0.8075, 0.9618], ["Ta", 0.4493, 0.7785, 0.8471], ["Ta", 0.8392, 0.5237, 0.9361], ["O", 0.6532, 0.3289, 0.6424], ["O", 0.3371, 0.0512, 0.6981], ["O", 0.9679, 0.1881, 0.7492], ["O", 0.9766, 0.3317, 0.8633], ["O", 0.4749, 0.6639, 0.726], ["Ta", 0.8032, 0.1521, 0.7662], ["Er", 0.7654, 0.7435, 0.8673], ["Er", 0.6276, 0.1628, 0.9333], ["O", 0.5418, 0.454, 0.7498], ["O", 0.2475, 0.964, 0.8632], ["O", 0.6307, 0.2294, 0.8507], ["O", 0.3796, 0.7801, 0.8105], ["O", 0.6802, 0.954, 0.7533], ["Ta", 0.9737, 0.388, 0.8233], ["O", 0.7952, 0.8551, 0.9123], ["O", 0.9728, 0.3948, 0.7155], ["O", 0.4852, 0.949, 0.8631], ["Ta", 0.4076, 0.4768, 0.8828], ["O", 0.7229, 0.6021, 0.823], ["O", 0.4981, 0.4916, 0.6707], ["O", 0.9705, 0.7732, 0.8705], ["O", 0.6894, 0.2016, 0.7437], ["O", 0.8725, 0.3183, 0.7889], ["O", 0.5034, 0.0096, 0.9611]]}, "structure_after_r2scan": {"lattice_angstrom": [[9.567, 5.524, 0.0], [-9.567, 5.524, 0.0], [0.0, 0.0, 46.638]], "sites_fractional": [["Ga", 0.0026, 0.4986, 0.6045], ["Ga", 0.1617, 0.8273, 0.6009], ["Ga", 0.996, 0.9953, 0.6023], ["Ga", 0.1688, 0.3296, 0.6005], ["Ga", 0.3359, 0.666, 0.6011], ["Ga", 0.3286, 0.1599, 0.6023], ["Ga", 0.5009, 0.4998, 0.5948], ["Ga", 0.6669, 0.8345, 0.6016], ["Ga", 0.4966, 0.9962, 0.602], ["Ga", 0.6689, 0.3323, 0.6028], ["Ga", 0.8254, 0.659, 0.6025], ["Ga", 0.8323, 0.1643, 0.6018], ["N", 0.1687, 0.6641, 0.5882], ["N", 0.3306, 0.9959, 0.5872], ["N", 0.1641, 0.1607, 0.588], ["N", 0.3327, 0.4987, 0.5862], ["N", 0.5003, 0.833, 0.5879], ["N", 0.4979, 0.3293, 0.5887], ["N", 0.665, 0.6684, 0.5866], ["N", 0.8336, 0.9996, 0.587], ["N", 0.6642, 0.164, 0.5888], ["N", 0.835, 0.4971, 0.5884], ["N", 0.9932, 0.8269, 0.5888], ["N", 0.0014, 0.3309, 0.5889], ["Ga", 0.1665, 0.666, 0.5464], ["Ga", 0.3331, 0.9991, 0.546], ["Ga", 0.166, 0.1652, 0.5462], ["Ga", 0.332, 0.5002, 0.5447], ["Ga", 0.5003, 0.8337, 0.5462], ["Ga", 0.4998, 0.3308, 0.5458], ["Ga", 0.6683, 0.669, 0.545], ["Ga", 0.8338, 0.0004, 0.546], ["Ga", 0.6663, 0.166, 0.5466], ["Ga", 0.8343, 0.4998, 0.5467], ["Ga", 0.9989, 0.8326, 0.5465], ["Ga", 0.9998, 0.3334, 0.5467], ["N", 0.0, 0.5, 0.5322], ["N", 0.1667, 0.8333, 0.5322], ["N", 0.0, 0.0, 0.5322], ["N", 0.1667, 0.3333, 0.5322], ["N", 0.3333, 0.6667, 0.5322], ["N", 0.3333, 0.1667, 0.5322], ["N", 0.5, 0.5, 0.5322], ["N", 0.6667, 0.8333, 0.5322], ["N", 0.5, 0.0, 0.5322], ["N", 0.6667, 0.3333, 0.5322], ["N", 0.8333, 0.6667, 0.5322], ["N", 0.8333, 0.1667, 0.5322], ["Ga", 0.0, 0.5, 0.4902], ["Ga", 0.1667, 0.8333, 0.4902], ["Ga", 0.0, 0.0, 0.4902], ["Ga", 0.1667, 0.3333, 0.4902], ["Ga", 0.3333, 0.6667, 0.4902], ["Ga", 0.3333, 0.1667, 0.4902], ["Ga", 0.5, 0.5, 0.4902], ["Ga", 0.6667, 0.8333, 0.4902], ["Ga", 0.5, 0.0, 0.4902], ["Ga", 0.6667, 0.3333, 0.4902], ["Ga", 0.8333, 0.6667, 0.4902], ["Ga", 0.8333, 0.1667, 0.4902], ["N", 0.1667, 0.6667, 0.4765], ["N", 0.3333, 1.0, 0.4765], ["N", 0.1667, 0.1667, 0.4765], ["N", 0.3333, 0.5, 0.4765], ["N", 0.5, 0.8333, 0.4765], ["N", 0.5, 0.3333, 0.4765], ["N", 0.6667, 0.6667, 0.4765], ["N", 0.8333, 1.0, 0.4765], ["N", 0.6667, 0.1667, 0.4765], ["N", 0.8333, 0.5, 0.4765], ["N", 0.0, 0.8333, 0.4765], ["N", 1.0, 0.3333, 0.4765], ["Ga", 0.1667, 0.6667, 0.4345], ["Ga", 0.3333, 1.0, 0.4345], ["Ga", 0.1667, 0.1667, 0.4345], ["Ga", 0.3333, 0.5, 0.4345], ["Ga", 0.5, 0.8333, 0.4345], ["Ga", 0.5, 0.3333, 0.4345], ["Ga", 0.6667, 0.6667, 0.4345], ["Ga", 0.8333, 1.0, 0.4345], ["Ga", 0.6667, 0.1667, 0.4345], ["Ga", 0.8333, 0.5, 0.4345], ["Ga", 0.0, 0.8333, 0.4345], ["Ga", 1.0, 0.3333, 0.4345], ["N", 0.0, 0.5, 0.4208], ["N", 0.1667, 0.8333, 0.4208], ["N", 0.0, 0.0, 0.4208], ["N", 0.1667, 0.3333, 0.4208], ["N", 0.3333, 0.6667, 0.4208], ["N", 0.3333, 0.1667, 0.4208], ["N", 0.5, 0.5, 0.4208], ["N", 0.6667, 0.8333, 0.4208], ["N", 0.5, 0.0, 0.4208], ["N", 0.6667, 0.3333, 0.4208], ["N", 0.8333, 0.6667, 0.4208], ["N", 0.8333, 0.1667, 0.4208], ["Ga", 0.0, 0.5, 0.3789], ["Ga", 0.1667, 0.8333, 0.3789], ["Ga", 0.0, 0.0, 0.3789], ["Ga", 0.1667, 0.3333, 0.3789], ["Ga", 0.3333, 0.6667, 0.3789], ["Ga", 0.3333, 0.1667, 0.3789], ["Ga", 0.5, 0.5, 0.3789], ["Ga", 0.6667, 0.8333, 0.3789], ["Ga", 0.5, 0.0, 0.3789], ["Ga", 0.6667, 0.3333, 0.3789], ["Ga", 0.8333, 0.6667, 0.3789], ["Ga", 0.8333, 0.1667, 0.3789], ["N", 0.1667, 0.6667, 0.3651], ["N", 0.3333, 1.0, 0.3651], ["N", 0.1667, 0.1667, 0.3651], ["N", 0.3333, 0.5, 0.3651], ["N", 0.5, 0.8333, 0.3651], ["N", 0.5, 0.3333, 0.3651], ["N", 0.6667, 0.6667, 0.3651], ["N", 0.8333, 1.0, 0.3651], ["N", 0.6667, 0.1667, 0.3651], ["N", 0.8333, 0.5, 0.3651], ["N", 0.0, 0.8333, 0.3651], ["N", 1.0, 0.3333, 0.3651], ["H", 0.3333, 1.0, 0.3433], ["H", 0.1667, 0.1667, 0.3433], ["H", 0.3333, 0.5, 0.3433], ["H", 0.5, 0.8333, 0.3433], ["H", 0.6667, 0.6667, 0.3433], ["H", 0.6667, 0.1667, 0.3433], ["H", 0.8333, 0.5, 0.3433], ["H", 0.0, 0.8333, 0.3433], ["H", 1.0, 0.3333, 0.3433], ["Ga", 0.0009, 0.5048, 0.001], ["Ga", 0.1703, 0.8346, 1.0], ["Ga", 0.0024, 0.0064, 0.9995], ["Ga", 0.1691, 0.3347, 1.0], ["Ga", 0.3334, 0.667, 0.9995], ["Ga", 0.3339, 0.1671, 0.0003], ["Ga", 0.5016, 0.5054, 0.0004], ["Ga", 0.6699, 0.8384, 0.0009], ["Ga", 0.4998, 0.0017, 0.9986], ["Ga", 0.67, 0.3382, 0.9997], ["Ga", 0.8335, 0.67, 0.0017], ["Ga", 0.8313, 0.1669, 0.0006], ["N", 0.1684, 0.6678, 0.0147], ["N", 0.3341, 0.0018, 0.0138], ["N", 0.1679, 0.1681, 0.0143], ["N", 0.3341, 0.5016, 0.0137], ["N", 0.5009, 0.8343, 0.0129], ["N", 0.5017, 0.337, 0.0126], ["N", 0.6682, 0.6714, 0.0147], ["N", 0.8361, 0.0031, 0.0143], ["N", 0.6673, 0.1709, 0.0138], ["N", 0.8343, 0.5038, 0.0145], ["N", 0.0027, 0.8384, 0.0125], ["N", 0.0008, 0.3357, 0.0126], ["Ga", 0.1672, 0.667, 0.0559], ["Ga", 0.3337, 0.0002, 0.0554], ["Ga", 0.1668, 0.1667, 0.0557], ["Ga", 0.3333, 0.5004, 0.0555], ["Ga", 0.4998, 0.8335, 0.0551], ["Ga", 0.5003, 0.3337, 0.0551], ["Ga", 0.6667, 0.6674, 0.0561], ["Ga", 0.834, 0.0004, 0.0558], ["Ga", 0.6664, 0.1671, 0.0554], ["Ga", 0.8332, 0.5, 0.056], ["Ga", 0.001, 0.8347, 0.0552], ["Ga", 0.0002, 0.3336, 0.0552], ["N", 0.0, 0.5, 0.0694], ["N", 0.1667, 0.8333, 0.0694], ["N", 0.0, 0.0, 0.0694], ["N", 0.1667, 0.3333, 0.0694], ["N", 0.3333, 0.6667, 0.0694], ["N", 0.3333, 0.1667, 0.0694], ["N", 0.5, 0.5, 0.0694], ["N", 0.6667, 0.8333, 0.0694], ["N", 0.5, 0.0, 0.0694], ["N", 0.6667, 0.3333, 0.0694], ["N", 0.8333, 0.6667, 0.0694], ["N", 0.8333, 0.1667, 0.0694], ["Ga", 0.0, 0.5, 0.1114], ["Ga", 0.1667, 0.8333, 0.1114], ["Ga", 0.0, 0.0, 0.1114], ["Ga", 0.1667, 0.3333, 0.1114], ["Ga", 0.3333, 0.6667, 0.1114], ["Ga", 0.3333, 0.1667, 0.1114], ["Ga", 0.5, 0.5, 0.1114], ["Ga", 0.6667, 0.8333, 0.1114], ["Ga", 0.5, 0.0, 0.1114], ["Ga", 0.6667, 0.3333, 0.1114], ["Ga", 0.8333, 0.6667, 0.1114], ["Ga", 0.8333, 0.1667, 0.1114], ["N", 0.1667, 0.6667, 0.1251], ["N", 0.3333, 1.0, 0.1251], ["N", 0.1667, 0.1667, 0.1251], ["N", 0.3333, 0.5, 0.1251], ["N", 0.5, 0.8333, 0.1251], ["N", 0.5, 0.3333, 0.1251], ["N", 0.6667, 0.6667, 0.1251], ["N", 0.8333, 1.0, 0.1251], ["N", 0.6667, 0.1667, 0.1251], ["N", 0.8333, 0.5, 0.1251], ["N", 0.0, 0.8333, 0.1251], ["N", 1.0, 0.3333, 0.1251], ["Ga", 0.1667, 0.6667, 0.1671], ["Ga", 0.3333, 1.0, 0.1671], ["Ga", 0.1667, 0.1667, 0.1671], ["Ga", 0.3333, 0.5, 0.1671], ["Ga", 0.5, 0.8333, 0.1671], ["Ga", 0.5, 0.3333, 0.1671], ["Ga", 0.6667, 0.6667, 0.1671], ["Ga", 0.8333, 1.0, 0.1671], ["Ga", 0.6667, 0.1667, 0.1671], ["Ga", 0.8333, 0.5, 0.1671], ["Ga", 0.0, 0.8333, 0.1671], ["Ga", 1.0, 0.3333, 0.1671], ["N", 0.0, 0.5, 0.1808], ["N", 0.1667, 0.8333, 0.1808], ["N", 0.0, 0.0, 0.1808], ["N", 0.1667, 0.3333, 0.1808], ["N", 0.3333, 0.6667, 0.1808], ["N", 0.3333, 0.1667, 0.1808], ["N", 0.5, 0.5, 0.1808], ["N", 0.6667, 0.8333, 0.1808], ["N", 0.5, 0.0, 0.1808], ["N", 0.6667, 0.3333, 0.1808], ["N", 0.8333, 0.6667, 0.1808], ["N", 0.8333, 0.1667, 0.1808], ["Ga", 0.0, 0.5, 0.2228], ["Ga", 0.1667, 0.8333, 0.2228], ["Ga", 0.0, 0.0, 0.2228], ["Ga", 0.1667, 0.3333, 0.2228], ["Ga", 0.3333, 0.6667, 0.2228], ["Ga", 0.3333, 0.1667, 0.2228], ["Ga", 0.5, 0.5, 0.2228], ["Ga", 0.6667, 0.8333, 0.2228], ["Ga", 0.5, 0.0, 0.2228], ["Ga", 0.6667, 0.3333, 0.2228], ["Ga", 0.8333, 0.6667, 0.2228], ["Ga", 0.8333, 0.1667, 0.2228], ["N", 0.1667, 0.6667, 0.2365], ["N", 0.3333, 1.0, 0.2365], ["N", 0.1667, 0.1667, 0.2365], ["N", 0.3333, 0.5, 0.2365], ["N", 0.5, 0.8333, 0.2365], ["N", 0.5, 0.3333, 0.2365], ["N", 0.6667, 0.6667, 0.2365], ["N", 0.8333, 1.0, 0.2365], ["N", 0.6667, 0.1667, 0.2365], ["N", 0.8333, 0.5, 0.2365], ["N", 0.0, 0.8333, 0.2365], ["N", 1.0, 0.3333, 0.2365], ["H", 0.3333, 1.0, 0.2583], ["H", 0.1667, 0.1667, 0.2583], ["H", 0.3333, 0.5, 0.2583], ["H", 0.5, 0.8333, 0.2583], ["H", 0.6667, 0.6667, 0.2583], ["H", 0.6667, 0.1667, 0.2583], ["H", 0.8333, 0.5, 0.2583], ["H", 0.0, 0.8333, 0.2583], ["H", 1.0, 0.3333, 0.2583], ["O", 0.93, 0.8911, 0.7893], ["O", 0.1403, 0.7942, 0.7981], ["Ta", 0.4037, 0.4956, 0.7517], ["Ta", 0.5382, 0.1626, 0.7204], ["O", 0.8032, 0.0535, 0.801], ["Ta", 0.6512, 0.404, 0.8363], ["O", 0.0221, 0.1825, 0.9153], ["O", 0.2685, 0.5544, 0.7655], ["O", 0.85, 0.4549, 0.8347], ["O", 0.5593, 0.6413, 0.7803], ["O", 0.5855, 0.3174, 0.6984], ["Ta", 0.0719, 0.3036, 0.7138], ["O", 0.9929, 0.5313, 0.9615], ["O", 0.0259, 0.5049, 0.6422], ["O", 0.1557, 0.8258, 0.6405], ["O", 0.6976, 0.3609, 0.9599], ["O", 0.7486, 0.6087, 0.6381], ["O", 0.6899, 0.8583, 0.6401], ["O", 0.2545, 0.7914, 0.9055], ["Ta", 0.9597, 0.3131, 0.9019], ["O", 0.105, 0.4778, 0.9156], ["O", 0.8124, 0.6579, 0.9618], ["O", 0.6096, 0.3728, 0.7977], ["O", 0.2421, 0.3475, 0.6374], ["O", 0.8247, 0.3713, 0.9118], ["Ta", 0.0218, 0.8045, 0.7718], ["O", 0.2794, 0.3761, 0.8534], ["Ta", 0.9547, 0.036, 0.8162], ["Ta", 0.2438, 0.6952, 0.7799], ["Ta", 0.127, 0.8617, 0.8936], ["O", 0.5365, 0.6425, 0.9066], ["O", 0.0044, 0.6736, 0.9184], ["O", 0.3543, 0.6224, 0.8689], ["Ta", 0.6703, 0.5613, 0.782], ["O", 0.8423, 0.5515, 0.6872], ["O", 0.2595, 0.3533, 0.7296], ["O", 0.3252, 0.3401, 0.9097], ["Ta", 0.3111, 0.9686, 0.6595], ["Ta", 0.2668, 0.27, 0.8208], ["O", 0.3805, 0.8278, 0.7498], ["O", 0.4167, 0.2402, 0.8387], ["O", 0.8116, 0.1394, 0.9613], ["Ta", 0.1788, 0.6729, 0.9382], ["O", 0.461, 0.9721, 0.6414], ["Ta", 0.2691, 0.8967, 0.7286], ["Ta", 0.1993, 0.1935, 0.9368], ["O", 0.8936, 0.9589, 0.8505], ["O", 0.5665, 0.4838, 0.8653], ["Ta", 0.6648, 0.6792, 0.9376], ["O", 0.3429, 0.3752, 0.7886], ["Ta", 0.6778, 0.4702, 0.6672], ["O", 0.4799, 0.1546, 0.9012], ["O", 0.4009, 0.0816, 0.7484], ["O", 0.3741, 0.645, 0.6394], ["Ta", 0.8491, 0.0244, 0.9349], ["Ta", 0.8345, 0.0056, 0.6609], ["Ta", 0.4486, 0.1038, 0.8643], ["O", 0.8243, 0.1447, 0.6412], ["Ta", 0.3407, 0.4942, 0.6616], ["O", 0.5226, 0.987, 0.7066], ["Ta", 0.5741, 0.8577, 0.7227], ["O", 0.8473, 0.6419, 0.7635], ["O", 0.14, 0.0128, 0.914], ["O", 0.3154, 0.1656, 0.9608], ["O", 0.7316, 0.5792, 0.9124], ["O", 0.3158, 0.119, 0.6408], ["O", 0.7776, 0.1132, 0.9087], ["O", 0.9755, 0.9934, 0.6418], ["O", 0.3072, 0.6513, 0.9604], ["O", 0.1813, 0.3167, 0.9613], ["O", 0.982, 0.1558, 0.6891], ["Er", 0.0453, 0.5722, 0.6835], ["O", 0.5291, 0.552, 0.9619], ["O", 0.0043, 0.0382, 0.9591], ["O", 0.7061, 0.8505, 0.9606], ["O", 0.1211, 0.5483, 0.8101], ["O", 0.124, 0.7082, 0.7486], ["O", 0.1192, 0.928, 0.7412], ["O", 0.2033, 0.4718, 0.6881], ["O", 0.1524, 0.0794, 0.8149], ["O", 0.6171, 0.7833, 0.8447], ["O", 0.2235, 0.7979, 0.6929], ["O", 0.7163, 0.9055, 0.6964], ["O", 0.0633, 0.2492, 0.8177], ["O", 0.1779, 0.81, 0.9616], ["Ta", 0.4557, 0.7818, 0.8463], ["Ta", 0.8413, 0.5253, 0.936], ["O", 0.6598, 0.3316, 0.6419], ["O", 0.341, 0.054, 0.6978], ["O", 0.9738, 0.1915, 0.7487], ["O", 0.978, 0.3312, 0.8628], ["O", 0.4777, 0.6575, 0.7245], ["Ta", 0.8076, 0.1466, 0.766], ["Er", 0.768, 0.7447, 0.8684], ["Er", 0.6328, 0.1668, 0.9334], ["O", 0.5501, 0.4517, 0.7492], ["O", 0.2521, 0.97, 0.8637], ["O", 0.6367, 0.2357, 0.8509], ["O", 0.3874, 0.7754, 0.8089], ["O", 0.683, 0.949, 0.7534], ["Ta", 0.9724, 0.3893, 0.8233], ["O", 0.7965, 0.8577, 0.912], ["O", 0.978, 0.3986, 0.7145], ["O", 0.4907, 0.9541, 0.8612], ["Ta", 0.4104, 0.4848, 0.8826], ["O", 0.7285, 0.6055, 0.8226], ["O", 0.5063, 0.4933, 0.6704], ["O", 0.9723, 0.7753, 0.871], ["O", 0.6963, 0.1995, 0.7432], ["O", 0.8673, 0.3079, 0.7902], ["O", 0.5071, 0.0145, 0.9607]]}, "definitions": "The barrier for holes is the channel's valence edge less the insulator's, and that for electrons is the insulator's conduction edge less the channel's. By our own rule, the glass's valence edge passes over one filled level for every 20 anions, which in oxides usually puts it 0.2 to 0.7 eV under the highest, and with nitrogen can put it further. Its conduction edge passes over up to as many empty levels that are spread over fewer than ten atoms.", "run_times": ["r²SCAN and HSE06 on the channel's crystal in our DFT code (4 atoms): 11 s on 16 vCPUs (Intel Xeon).", "melt, quench and vibrations of the glass with PET-MAD, 6 runs (102 atoms): 1,418 to 2,012 s each on 4 vCPUs (AMD EPYC).", "r²SCAN relaxation of the glass in our DFT code, 6 runs (102 atoms): 245 to 783 s each on 16 vCPUs (AMD EPYC, Intel Xeon).", "levels of the glass in our DFT code, once with HSE06 and twice with dielectric-dependent PBE0, 6 runs (102 atoms): 231 to 767 s each on 16 vCPUs (AMD EPYC, Intel Xeon).", "melt and quench of the insulator on the channel with PET-MAD, 10 runs (279 atoms): 890 to 1,611 s each on 16 vCPUs (AMD EPYC, Intel Xeon).", "r²SCAN relaxation of the stack in our DFT code, 10 runs (369 atoms): 392 to 779 s each on 16 vCPUs (AMD EPYC, Intel Xeon)."]}